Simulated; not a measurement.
{"formula": "Rb2NaAl6F21", "space_group": "C2", "property": "point defect", "of": {"defect": "Al on Na's site"}, "method": {"name": "HSE06 supercell at one k-point, with the atoms held where r²SCAN left them after a search in PBEsol, and corrected for its size", "program": "VASP 6.6.1, with our DFT code for the band gap and the permittivities, and pydefect 0.10.1 for the correction"}, "notes": ["Only the nearest neighbours are listed, so longer bonds may be left out.", "The remaining notes are on the crystal's structure and ground state.", "The gap of a halide in r²SCAN is typically 25 to 35% too narrow, by our tests."], "caution": "Some of these results are doubtful; see the notes after them.", "structure": {"cell": {"a": 12.044, "b": 6.976, "c": 10.148, "beta": 113.19}, "sites": [["Rb", "4c", 0.1369, 0, 0.9066], ["Na", "2a", 0, 0.4787, 0], ["Al", "4c", 0.0635, 0.4653, 0.6909], ["Al", "4c", 0.1867, 0.7162, 0.3069], ["Al", "4c", 0.1867, 0.2156, 0.3099], ["F", "2b", 0, 0.5127, 0.5], ["F", "4c", 0.0347, 0.6492, 0.2863], ["F", "4c", 0.0525, 0.2841, 0.3395], ["F", "4c", 0.1076, 0.224, 0.1252], ["F", "4c", 0.1231, 0.4226, 0.8757], ["F", "4c", 0.1454, 0.9649, 0.3118], ["F", "4c", 0.1401, 0.7172, 0.12], ["F", "4c", 0.1603, 0.2835, 0.6642], ["F", "4c", 0.1754, 0.6498, 0.7119], ["F", "4c", 0.2305, 0.7047, 0.4989], ["F", "4c", 0.2308, 0.4658, 0.3133]], "relaxed_in": "r²SCAN", "starting_structure": "a calculated one from the Open Quantum Materials Database"}, "values": {"host_band_gap_eV": 9.56, "stable_charges": [2, 0], "further_charges_may_be_stable": true, "transition_levels": [{"charges": "+2/0", "above_valence_band_eV": 7.46, "below_conduction_band_eV": 2.11}]}, "ground_state": {"method": "r²SCAN", "program": "our DFT code", "energy_above_hull_meV_per_atom": 1, "magnetic_order": "none"}, "notes_on_the_results": {"notes": ["By its imaginary polar vibration the perfect crystal would distort at 0 K, and these numbers are for the undistorted form.", "Charges from +2 to 0 were calculated, in a supercell of 90 atoms whose images lie 10.1 Å apart. There, at one mean-value k-point, away from Γ, VASP relaxed eleven defect structures with PBEsol, and then, with r²SCAN, the best at each charge that the defect held. A relaxation stops, often at its first step in the second functional, once it is predicted to gain under 4 meV more in the first or 8 meV in the second, and that gain is counted. One that runs out of steps may have up to 50 meV left. The size correction (after Kumagai and Oba) uses a static permittivity taken as 4.8 to 11.7 by axis. In our DFT code's perturbation theory with r²SCAN a polar vibration is imaginary, at 25i cm⁻¹, so the crystal has no static permittivity of its own, and that vibration is taken as real and very soft.", "VASP then ran HSE06 on three of the defect's structures and on the perfect cell, with the atoms held. Those are the states that were stable in r²SCAN or might become so, and the hybrid hasn't tested any other charge. The valence-band top is the perfect cell's highest level, moved by r²SCAN's step from its k-point to the true top, and the gap of 9.6 eV is HSE06's by our DFT code.", "As the Fermi level rises through the gap, the defect's charge goes from +2 to 0. (+2/0) lies 7.46 eV above the valence-band top and 2.11 eV below the conduction-band bottom. It takes more than one electron at once (negative U), and there the charge +1 lies 0.48 eV higher. No negative state was found to be stable in the gap.", "Counting from the valence-band top, the study from r²SCAN's energies, in the same gap, has (+2/0) at 7.59 eV.", "At a charge of +2, it has 6 F at 1.85 Å, where Na had 6 F at 2.27 to 2.34 Å. At a charge of 0, it has 4 F at 2.03 to 2.46 Å, where Na had 6 F at 2.27 to 2.34 Å (of which 2 F are now 2.81 to 2.93 Å away), and lies 0.3 Å off the site.", "No run was made at a negative charge, since the search stops where PBEsol shows no level of the defect's own for more electrons, so such a state isn't ruled out.", "HSE06 often makes so wide a gap too narrow, by a few tenths of an eV or, in the widest, by over 2 eV, so levels may lie further from one edge or both than is given, and one just inside the true gap may be missed."], "on_the_method": {"known_error": "This sort of defect wasn't checked systematically, but donors' levels deeper than 0.1 eV were 0.3 eV from measured ones on average, and anion vacancies' 0.5 eV."}}, "run_times": {"this_property": ["Our DFT code, r²SCAN single point (30 atoms, 24 k-points): 16 s on 4 vCPUs (Intel Xeon).", "Our DFT code, HSE06 single point with band energies (30 atoms, 15 k-points, bands at 1 k-point): 95 s on 16 vCPUs (Intel Xeon).", "Our DFT code, r²SCAN single point with band energies (30 atoms, 63 k-points, bands at 4 k-points): 8 s on 16 vCPUs (AMD EPYC).", "Our DFT code, r²SCAN DFPT Γ-point phonons, permittivity and Born charges with their ground state (30 atoms, 24 k-points, further k-points of its own for the field's response): 1.7 min on 16 vCPUs (Intel Xeon).", "pydefect, finite-size charge corrections, 10 runs: 2 to 3 s each on 4 vCPUs, summing to 21 s.", "Its runs, timed or not, include those on the perfect crystal, and the semilocal search for the defect's structures."]}}